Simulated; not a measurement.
{"formula": "CsBaVS4", "space_group": "Pnma", "property": "orbital make-up of the electronic states", "method": {"name": "r²SCAN+rVV10, with Löwdin's projections of the states", "program": "our DFT code", "known_error": "In our tests on 61 crystals, our DFT code and VASP agreed within 0.05 eV on a centre and 1 point on a share nine times in ten, but another choice of orbitals often changes a share by 10 to 60% of itself, and typically moves a centre by 0.1 eV, or by 0.3 for an early metal's d and 0.7 for a metal's p."}, "notes": ["Our DFT code projects the states on free atoms' orbitals, made orthogonal by Löwdin's method, and our own script averages over energy, so counts and shares are approximate.", "A shell's centre is the mean energy of the middle 80% of its filled states, over all its element's atoms, and its marks are the means around their 10% and 90% points. Its count includes its share of the bonds, so a formally empty shell has one too.", "Energies are from the valence-band top, and states are counted down to −17 eV. A shell may have gaps between its marks, so its centre is a mean and needn't be a level. Weight in a distant band can pull a mark far out, and the centre too.", "The shares of the highest filled and the lowest empty state are means over any states that are degenerate with them. Those within 0.3 eV can differ, since a flatter band nearby can outweigh that state.", "The rest of the states lies in shells that aren't named, such as most elements' outer s, or in no orbital, as between the atoms. Most metals' empty p shells aren't projected on, so their neighbours' counts and shares take in part of that weight.", "The empty d shell of Ba is projected on for the shares, and not for the counts.", "The empty d shell of Cs isn't projected on, so the other atoms' shares take in part of that weight.", "The d shell of Ba is wide enough to take in part of the neighbours' states, so its weight in the filled states can be too high.", "These states are calculated without spin–orbit coupling, which would split Ba 5p and Cs 5p.", "The remaining notes are on the crystal's structure and ground state.", "The gap in r²SCAN+rVV10 is typically 20 to 30% too narrow, by our tests."], "values": {"filled_shells": {"Cs 5p": {"electrons_per_atom": 6.0, "centre_eV": -7.48, "lower_mark_eV": -7.6, "upper_mark_eV": -7.3}, "Ba 5p": {"electrons_per_atom": 6.0, "centre_eV": -12.1, "lower_mark_eV": -12.8, "upper_mark_eV": -11.2}, "V 3d": {"electrons_per_atom": 3.8, "centre_eV": -2.44, "lower_mark_eV": null, "upper_mark_eV": -1.9}, "S 3p": {"electrons_per_atom": 4.8, "centre_eV": -1.91, "lower_mark_eV": -3.0, "upper_mark_eV": -0.6}}, "shares_within_0.3_eV_of_the_valence_band_top_percent": {"S 3p": 96, "Ba 5d": 1, "V 3d": 1, "the rest": 2}, "shares_within_0.3_eV_of_the_conduction_band_bottom_percent": {"V 3d": 67, "S 3p": 24, "Ba 5d": 4, "the rest": 5}, "shares_of_the_highest_filled_state_percent": {"S 3p": 97, "V 3d": 1, "the rest": 1}, "shares_of_the_lowest_empty_state_percent": {"V 3d": 68, "S 3p": 22, "Ba 5d": 4, "the rest": 6}}, "structure": {"cell": {"a": 11.838, "b": 6.819, "c": 10.017}, "sites": [["Cs", "4c", 0.0657, 0.25, 0.1313], ["Ba", "4c", 0.1524, 0.25, 0.5941], ["V", "4c", 0.3289, 0.25, 0.8802], ["S", "4c", 0.4203, 0.25, 0.0647], ["S", "4c", 0.4395, 0.25, 0.7103], ["S", "8d", 0.2226, -0.0021, 0.8662]], "relaxed_in": "r²SCAN+rVV10", "starting_structure": "a calculated one from the Materials Project"}, "ground_state": {"method": "r²SCAN+rVV10", "program": "our DFT code", "energy_above_hull_meV_per_atom": 0, "magnetic_order": "none"}, "notes_on_the_results": {"notes": ["Part of V 3d lies far down, among the s bands, which pull its lower mark down to −5.6 eV, so that isn't given as a value.", "The highest energy at which Cs 5p holds most of the states is −7.32 eV, and the next band begins 3.90 eV above that. The highest energy at which Ba 5p holds most of the states is −12.07 eV, with no empty range between that and the next filled states."]}, "run_times": {"this_property": ["Our DFT code, r²SCAN+rVV10 single point with density of states, 2 runs (28 atoms, 36 k-points, 240-point k-mesh for the density of states): 89 to 90 s each on 16 vCPUs (AMD EPYC).", "Of these, the runs added for the analysis of the shells (methods run: r²SCAN+rVV10) used 24 vCPU-minutes.", "Of these, the runs added for the analysis of the band edges (methods run: r²SCAN+rVV10) used 24 vCPU-minutes.", "A calculation may also rest on runs that weren't added for it."]}}